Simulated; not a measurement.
{"material": "Mg2Rh", "space_group": "I4/mmm (139)", "method": "Plane-wave PAW DFT in our DFT code, on a perfect, fully ordered crystal, which may really be disordered, or stable only at another pressure or temperature. The main method, r²SCAN, relaxed it at 0 K within its space group, and searched its primitive cell for a lower electronic or magnetic state. Its Fermi surface is in r²SCAN, PBEsol, LAK (the meta-GGA of Lebeda, Aschebrock and Kümmel), HSE06 and r²SCAN with spin–orbit coupling, all from that structure and any moments, with no further search. Spin–orbit coupling is left out unless it's named. The interpolated bands were cut into sheets at a row of energies, for a thermal mean at 295 K, and Chambers's formula was summed over the electrons' semiclassical orbits on them, without magnetic breakdown. Except in any section on phonons, the scattering isn't calculated. Every state is assumed to have either the same mean free path λ or the same relaxation time, whose size then cancels from the weak-field Hall coefficient.", "definitions": "The Hall tensor R is that of E = (R B) × J, and is negative for electrons. Its mean is a third of its trace. The Hall density is 1/|eR|, from that mean, and counts the carriers only for a single round pocket. ρλ is the resistivity times an equal path, and its mean is that of the mean conductivity. The Hall mobility is the size of the mean R over the mean resistivity, so in an anisotropic metal it mixes directions. It's left out where the anisotropy is extreme, or puts it above the mobility for every choice of axes. The ballistic conductance is per area of the named plane. x lies along a, y in the plane of a and b, and z at right angles to both.", "tests": "Our tests, as shares of a Hall tensor's largest component (or of 0.5e-10 m³/C, if that is more), for assumed scattering: in the main method, finer meshes and sheets moved about 4,000 metals' tensors at 0 K by a median 0.3%, about one in 100 by over 10%, and the worst by 56%. Our own sum over the triangles stands in for the orbits where the usual sheets failed, where ρλ differs over tenfold between directions, or where the tensors at 0 and 295 K lie very far apart. In PBEsol, VASP with BoltzTraP2 repeated 131 cells of up to 8 atoms within a median 2.5% for equal paths and 5% for equal times, though a tenth were over about 20% off, and the worst 73%. The finer settings moved the mean transverse magnetoresistance at 100 T nm by a median 0.3% of itself and up to 20%, where it's over 0.001%. HSE06's k-mesh is twice as coarse as the others', and neither it nor the phonons' meshes were tested.", "lab_check": "Our Hall coefficients missed their lab check, which was fixed beforehand for equal paths. In 15 nonmagnetic compounds at room temperature, two of them silicides and none an aluminide, the main method's differed from the measured ones by a median 59%, with one sign wrong, and 5 of 14 elements' signs were wrong too. For equal times the compounds' differed by 57%, with no sign wrong. With the phonons' own scattering they differed by 39%, with no sign wrong, in the 14 that gave a value. Most of the measurements are of films or were read off figures, and three doubtful ones were left out. Other studies of three of our worst misses, which we looked for only afterwards, differ from those used by up to tenfold and lie nearer to ours, so these figures may overstate our errors up to twofold.", "with_the_phonons'_scattering": {"method": "The linearised Boltzmann equation was solved at 295 K, at each functional's own 0 K lattice and without spin–orbit coupling, with harmonic phonons and their couplings from density-functional perturbation theory. It leaves out thermal expansion, anharmonicity, defects and all other scattering. The mean free path is ρλ over the resistivity, averaged over three axes.", "by_method": {"r²SCAN": {"Hall_coefficient_1e-10_m3_C": {"field along a": 0.584, "field along c": 2.39, "mean": 1.19}, "resistivity_uohm_cm": {"along a": 6.77, "along c": 4.78, "mean": 5.94}, "mean_free_path_nm": 22.1, "Hall_mobility_cm2_V_s": 20.0, "cell_lengths_A": [3.184, 3.184, 9.988]}, "PBEsol": {"Hall_coefficient_1e-10_m3_C": {"field along a": 0.56, "field along c": 2.72, "mean": 1.28}, "resistivity_uohm_cm": {"along a": 6.86, "along c": 5.07, "mean": 6.14}, "mean_free_path_nm": 21.2, "Hall_mobility_cm2_V_s": 21.0, "cell_lengths_A": [3.167, 3.167, 10.048]}, "RPBE": {"Hall_coefficient_1e-10_m3_C": {"field along a": 0.479, "field along c": 3.01, "mean": 1.32}, "resistivity_uohm_cm": {"along a": 7.45, "along c": 5.39, "mean": 6.6}, "mean_free_path_nm": 20.4, "Hall_mobility_cm2_V_s": 20.0, "cell_lengths_A": [3.233, 3.233, 10.288]}}, "the_resistivity's_lab_check": "This method missed its lab check. At room temperature the main method differed from the measured phonon-limited resistivities of 10 compounds by a factor of 1.6 on average (7 too low). Studies of one compound can differ by 70%. It differed from 16 less certain values, most of which include defects' resistance, by a factor of 1.9 on average (15 too low)."}, "Hall_coefficient_at_295_K_for_assumed_scattering_1e-10_m3_C": {"r²SCAN": {"equal_mean_free_paths": {"field along a": 0.65, "field along c": 3.55, "mean": 1.62}, "equal_relaxation_times": {"field along a": 0.012, "field along c": 1.88, "mean": 0.634}}, "PBEsol": {"equal_mean_free_paths": {"field along a": 0.538, "field along c": 3.75, "mean": 1.61}, "equal_relaxation_times": {"field along a": -0.008, "field along c": 2.01, "mean": 0.666}}, "LAK": {"equal_mean_free_paths": {"field along a": 0.75, "field along c": 3.41, "mean": 1.64}, "equal_relaxation_times": {"field along a": 0.054, "field along c": 1.83, "mean": 0.647}}, "HSE06": {"equal_mean_free_paths": {"field along a": 0.555, "field along c": 3.73, "mean": 1.61}, "equal_relaxation_times": {"field along a": -0.251, "field along c": 1.98, "mean": 0.494}}, "r²SCAN with spin–orbit coupling": {"equal_mean_free_paths": {"field along a": 0.641, "field along c": 3.55, "mean": 1.61}, "equal_relaxation_times": {"field along a": 0.03, "field along c": 1.93, "mean": 0.663}}}, "its_mean_for_equal_paths": {"sign": "All 5 methods with a value have it positive, though they share that assumption.", "range_across_methods_1e-10_m3_C": 0.03, "as_percent_of_their_mean_size": 1.9}, "from_that_mean": {"r²SCAN": {"sign": "as of holes", "Hall_density_1e22_per_cm3": 3.86, "Hall_density_per_atom": 0.651, "Hall_mobility_for_each_nm_of_path_cm2_V_s": 1.23}, "PBEsol": {"sign": "as of holes", "Hall_density_1e22_per_cm3": 3.88, "Hall_density_per_atom": 0.655, "Hall_mobility_for_each_nm_of_path_cm2_V_s": 1.22}, "LAK": {"sign": "as of holes", "Hall_density_1e22_per_cm3": 3.81, "Hall_density_per_atom": 0.643, "Hall_mobility_for_each_nm_of_path_cm2_V_s": 1.24}, "HSE06": {"sign": "as of holes", "Hall_density_1e22_per_cm3": 3.87, "Hall_density_per_atom": 0.653, "Hall_mobility_for_each_nm_of_path_cm2_V_s": 1.23}, "r²SCAN with spin–orbit coupling": {"sign": "as of holes", "Hall_density_1e22_per_cm3": 3.88, "Hall_density_per_atom": 0.654, "Hall_mobility_for_each_nm_of_path_cm2_V_s": 1.22}}, "by_band_in_r²SCAN_for_equal_paths": {"about": "The bands near the Fermi level, upwards in energy, but for those with next to no part. Two that a screw axis sticks together on a face of the zone count as one.", "bands": [{"percent_of_the_conductivity": 3.1, "part_of_the_mean_Hall_coefficient_1e-10_m3_C": 0.624}, {"percent_of_the_conductivity": 19.9, "part_of_the_mean_Hall_coefficient_1e-10_m3_C": 0.946}, {"percent_of_the_conductivity": 77.0, "part_of_the_mean_Hall_coefficient_1e-10_m3_C": 0.046}]}, "magnetoresistance": {"about": "The rise of the resistivity in a field, in % and to no finer than 0.001, for equal paths. It depends only on the field times the path. A mean is over fields and currents along x, y and z. These values have no lab check.", "transverse_mean": {"r²SCAN": {"100 T nm": 0.48, "1000 T nm": 18.0}, "PBEsol": {"100 T nm": 0.53, "1000 T nm": 18.0}, "LAK": {"100 T nm": 0.43, "1000 T nm": 17.0}, "HSE06": {"100 T nm": 0.47, "1000 T nm": 17.0}, "r²SCAN with spin–orbit coupling": {"100 T nm": 0.46, "1000 T nm": 17.0}}, "longitudinal_mean": {"r²SCAN": {"100 T nm": 0.2, "1000 T nm": 9.0}, "PBEsol": {"100 T nm": 0.22, "1000 T nm": 9.4}, "LAK": {"100 T nm": 0.18, "1000 T nm": 8.7}, "HSE06": {"100 T nm": 0.2, "1000 T nm": 8.8}, "r²SCAN with spin–orbit coupling": {"100 T nm": 0.18, "1000 T nm": 8.9}}, "in_r²SCAN_at_100_T_nm": {"field along x": {"current along x": 0.2, "current along y": 0.32, "current along z": 0.34}, "field along y": {"current along x": 0.32, "current along y": 0.2, "current along z": 0.34}, "field along z": {"current along x": 0.79, "current along y": 0.79, "current along z": 0.19}}}, "Fermi_surface": {"r²SCAN": {"rho_lambda_1e-16_ohm_m2": {"along a": 14.9, "along c": 10.7, "mean": 13.2}, "mean_speed_1e5_m_s": 8.31, "ballistic_conductance_1e15_S_m2": {"(001)": 0.643, "(100)": 0.559, "(110)": 0.493, "(101)": 0.552, "(111)": 0.513}}, "PBEsol": {"rho_lambda_1e-16_ohm_m2": {"along a": 14.9, "along c": 10.8, "mean": 13.2}, "mean_speed_1e5_m_s": 7.79, "ballistic_conductance_1e15_S_m2": {"(001)": 0.635, "(100)": 0.559, "(110)": 0.494, "(101)": 0.55, "(111)": 0.514}}, "LAK": {"rho_lambda_1e-16_ohm_m2": {"along a": 15.2, "along c": 10.6, "mean": 13.2}, "mean_speed_1e5_m_s": 8.43, "ballistic_conductance_1e15_S_m2": {"(001)": 0.649, "(100)": 0.554, "(110)": 0.486, "(101)": 0.547, "(111)": 0.506}}, "HSE06": {"rho_lambda_1e-16_ohm_m2": {"along a": 15.0, "along c": 10.5, "mean": 13.1}, "mean_speed_1e5_m_s": 9.74, "ballistic_conductance_1e15_S_m2": {"(001)": 0.652, "(100)": 0.561, "(110)": 0.49, "(101)": 0.552, "(111)": 0.513}}, "r²SCAN with spin–orbit coupling": {"rho_lambda_1e-16_ohm_m2": {"along a": 15.0, "along c": 10.8, "mean": 13.2}, "mean_speed_1e5_m_s": 8.23, "ballistic_conductance_1e15_S_m2": {"(001)": 0.639, "(100)": 0.558, "(110)": 0.49, "(101)": 0.55, "(111)": 0.51}}}, "at_0_K": {"Hall_coefficient_1e-10_m3_C": {"r²SCAN": {"equal_mean_free_paths": {"field along a": 0.653, "field along c": 3.53, "mean": 1.61}, "equal_relaxation_times": {"field along a": 0.012, "field along c": 1.87, "mean": 0.632}}}, "largest_change_of_a_component_with_finer_meshes_and_sheets_in_r²SCAN": {"equal_mean_free_paths": {"1e-10_m3_C": 0.002, "percent_of_the_largest_component": 0.1}, "equal_relaxation_times": {"1e-10_m3_C": 0.001, "percent_of_the_largest_component": 0.1}}}, "copper_calculated_likewise": {"Hall_coefficient_at_295_K_1e-10_m3_C": {"with_the_phonons'_scattering": {"r²SCAN": -0.399, "PBEsol": -0.389, "RPBE": -0.477}, "equal_mean_free_paths": {"r²SCAN": -0.357, "PBEsol": -0.358, "LAK": -0.35, "HSE06": -0.375}, "equal_relaxation_times": {"r²SCAN": -0.452, "PBEsol": -0.453, "LAK": -0.444, "HSE06": -0.472}}, "transverse_magnetoresistance_at_100_T_nm_percent": {"r²SCAN": 0.027, "PBEsol": 0.027, "LAK": 0.027, "HSE06": 0.028}}, "structure_in_r²SCAN": {"conventional_cell": {"lengths_A": [3.1839, 3.1839, 9.9884], "angles_deg": [90.0, 90.0, 90.0]}, "primitive_vectors_A": [[-1.5919, 1.5919, 4.9942], [1.5919, -1.5919, 4.9942], [1.5919, 1.5919, -4.9942]], "fractional_sites": [["Mg", 0.3563, 0.3563, 0.0], ["Mg", 0.6437, 0.6437, 0.0], ["Rh", 0.0, 0.0, 0.0]]}, "run_times": ["r²SCAN relaxation of the crystal, with a search for lower electronic states, in our DFT code (3 atoms): 367 s on 32 vCPUs (Intel Xeon).", "r²SCAN Fermi sheets at 295 K, with their orbits in a magnetic field, in our DFT code (3 atoms): 129 s on 16 vCPUs (Intel Xeon).", "r²SCAN Fermi sheets at 0 K, with their orbits in a magnetic field, in our DFT code, 2 runs (3 atoms): 15 to 100 s each on 16 vCPUs (AMD EPYC, Intel Xeon).", "PBEsol Fermi sheets at 295 K, with their orbits in a magnetic field, in our DFT code (3 atoms): 64 s on 16 vCPUs (Intel Xeon).", "LAK Fermi sheets at 295 K, with their orbits in a magnetic field, in our DFT code (3 atoms): 110 s on 16 vCPUs (Intel Xeon).", "HSE06 Fermi sheets at 295 K, with their orbits in a magnetic field, in our DFT code (3 atoms): 113 s on 16 vCPUs (Intel Xeon).", "r²SCAN with spin–orbit coupling Fermi sheets at 295 K, with their orbits in a magnetic field, in our DFT code (3 atoms): 72 s on 16 vCPUs (AMD EPYC).", "r²SCAN phonons and their Hall coefficient, in our DFT code (3 atoms): 1,796 s on 32 vCPUs (Intel Xeon).", "PBEsol relaxation of the crystal, with a search for lower electronic states, in our DFT code (3 atoms): 101 s on 32 vCPUs (AMD EPYC).", "PBEsol phonons and their Hall coefficient, in our DFT code (3 atoms): 1,334 s on 32 vCPUs (Intel Xeon).", "RPBE relaxation of the crystal, with a search for lower electronic states, in our DFT code (3 atoms): 103 s on 32 vCPUs (AMD EPYC).", "RPBE phonons and their Hall coefficient, in our DFT code (3 atoms): 591 s on 32 vCPUs (AMD EPYC)."]}